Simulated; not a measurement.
{"formula": "LaY3O6", "space_group": "Ia-3", "property": "core-level binding energy in X-ray photoemission", "of": {"line": "Y 3d5/2"}, "method": {"name": "HSE06 without the valence electrons' spin–orbit coupling, with a core electron taken out of one atom in a supercell of 40 atoms, and the valence electrons relaxed (ΔSCF)", "program": "dft", "known_error": "In our tests without moments, this calculation in HSE06 put 15 measured lines of elements past Ti too low by 0.4 to 2.8 eV, so only differences between one element's crystals should be set against measurements."}, "notes": ["The hole leaves the supercell charged. The DFT code adds 0.63 eV for its periodic images, with the electrons' permittivity of 3.8 that it gives in r²SCAN.", "Counted from the valence band's top, an energy tells as much of that top as of the atom's charge, and a spectrum that is counted from the Fermi level would lie higher.", "The energies are the calculation's own, with no measured line to set their scale. In the supercell, the DFT code's search for a lower state of the electrons was off. Satellites, vibrations and surfaces are left out.", "The remaining notes are on the crystal's structure and ground state.", "The gap in r²SCAN is typically 20 to 30% too narrow, by our tests."], "values": {"binding_energy_from_the_valence_band_top_eV": 153.06, "counted_from": "the valence band's top"}, "structure": {"cell": {"a": 10.801}, "sites": [["La", "8a", 0, 0, 0], ["Y", "24d", 0.2787, 0, 0.25], ["O", "48e", 0.1046, 0.1466, 0.6312]], "relaxed_in": "r²SCAN", "starting_structure": "an ordered model of a disordered alloy, made by putting other elements into a structure from the Materials Project or the Crystallography Open Database and relaxing it with the learned potential PET-OMat"}, "ground_state": {"method": "r²SCAN", "program": "dft", "energy_above_hull_meV_per_atom": 26, "magnetic_order": "none"}, "notes_on_the_results": {"notes": ["The same calculation in plain r²SCAN gives 155.08 eV. Part of that difference is the core's own, and alike in all of the element's crystals."]}, "run_times": {"this_property": ["HSE06 single point (40 atoms, 2×2×2 k-mesh): 26 s on 16 vCPUs (AMD EPYC).", "r²SCAN DFPT permittivity and Born charges with their ground state (40 atoms, 3×3×3 k-mesh, further k-points of its own for the field's response): 27 s on 16 vCPUs (AMD EPYC).", "pydefect, image-charge correction: 2 s on 4 vCPUs (AMD EPYC).", "HSE06 ΔSCF core-level binding energy from a ground state and a spin-polarised core-hole run (40 atoms, 2×2×2 k-mesh): 15 min on 16 vCPUs (AMD EPYC).", "r²SCAN single point (40 atoms, 2×2×2 k-mesh): 12 s on 4 vCPUs (AMD EPYC).", "r²SCAN ΔSCF core-level binding energy from a ground state and a spin-polarised core-hole run (40 atoms, 2×2×2 k-mesh): 33 s on 16 vCPUs (AMD EPYC).", "Together these used 4.3 vCPU-hours."]}}